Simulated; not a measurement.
{"formula": "NaTlCe2Te4", "space_group": "P2/m", "property": "relaxed structure and formation energy", "method": {"name": "r²SCAN+rVV10", "program": "dft"}, "notes": ["A learned potential took the relaxation's first steps, and DFT finished it. No distortion of lower symmetry was looked for, except any that an order of spins or orbitals brings, so the crystal may be unstable against one.", "The hull is built from a list of measured and predicted phases of these elements, in the same method. Most of those were relaxed by a learned potential and then loosely by DFT, which in a few left the potential's cell as it was.", "Without spin–orbit coupling, which lowers free atoms of Tl, Pb, Bi and Po, the cohesive energy is too high.", "A label such as Ce1 counts that element's sites, in the structure's order.", "The formation energy is relative to bcc Na, hcp Tl, fcc Ce and trigonal Te.", "Our list of phases has no other structure of this formula, so none was compared.", "r²SCAN leaves the 4f electron of trivalent Ce at the Fermi level, which can make an insulator a metal. A partly filled 4f shell has several states in r²SCAN, and a calculation can end in one that is up to 0.1 eV per atom above the lowest.", "r²SCAN+rVV10 can choose the wrong magnetic order, or give one to a crystal that really has none.", "The moment on Ce is the spin alone, without the orbital moment, which opposes the spin and is usually larger."], "caution": "Some of these results are doubtful; see the notes after them.", "structure": {"cell": {"a": 7.966, "b": 4.591, "c": 8.195, "beta": 108.94}, "sites": [["Na", "1a", 0, 0, 0], ["Tl", "1e", 0.5, 0.5, 0], ["Ce", "1f", 0, 0.5, 0.5], ["Ce", "1g", 0.5, 0, 0.5], ["Te", "2m", 0.2408, 0, 0.7294], ["Te", "2n", 0.2525, 0.5, 0.2667]], "relaxed_in": "r²SCAN+rVV10", "before_relaxation": {"source": "a calculated one from the Alexandria database", "space_group": "P2/m", "cell": {"a": 7.954, "b": 4.588, "c": 8.328, "beta": 108.66}, "sites": [["Na", "1a", 0, 0, 0], ["Tl", "1e", 0.5, 0.5, 0], ["Ce", "1f", 0, 0.5, 0.5], ["Ce", "1g", 0.5, 0, 0.5], ["Te", "2m", 0.2392, 0, 0.7251], ["Te", "2n", 0.2534, 0.5, 0.2708]]}}, "values": {"formation_energy_eV_per_atom": -1.395, "energy_above_hull_meV_per_atom": 12, "cohesive_energy_eV_per_atom": 4.17, "band_gap_eV": 0.81, "gap_is_direct": true, "least_direct_gap_eV": 0.81, "density_g_per_cm3": 5.96, "volume_Å3_per_atom": 35.43, "magnetic_order": "ferromagnetic", "kind_of_order_is_decided_in_this_method": false, "net_moment_μB_per_formula_unit": 2.0, "dimensions_of_bonding": 3, "is_polar": false, "nearest_neighbours_Å": {"Ce–Te": 3.18, "Na–Te": 3.35, "Tl–Te": 3.39}, "neighbours": {"Na": "6 Te (4 at 3.35 and 2 at 3.37 Å) [NaTe₆ octahedron, angles 85 to 95°]", "Tl": "6 Te at 3.39 Å [TlTe₆ octahedron, angles 85 to 95°]", "Ce1": "6 Te (4 at 3.18 and 2 at 3.19 Å) [CeTe₆ octahedron]", "Ce2": "6 Te (2 at 3.21 and 4 at 3.22 Å) [CeTe₆ octahedron]", "Te1": "3 Ce (2 at 3.18 and 1 at 3.21 Å), 1 Na at 3.37 Å and 2 Tl at 3.39 Å", "Te2": "3 Ce (1 at 3.19 and 2 at 3.22 Å), 2 Na at 3.35 Å and 1 Tl at 3.39 Å"}, "lowest_mixture_of_other_formulas": [{"formula": "NaCeTe2", "space_group": "Fd-3m", "share_of_atoms": 0.5, "formation_energy_eV_per_atom": -1.569, "structure_is_by_analogy": true}, {"formula": "TlCeTe2", "space_group": "R-3m", "share_of_atoms": 0.5, "formation_energy_eV_per_atom": -1.244, "structure_is_by_analogy": true}], "energy_above_that_mixture_meV_per_atom": 12}, "notes_on_the_results": {"notes": ["Through its 6 Te, Na shares edges with 2 Na, 4 Tl and 6 Ce, and corners with 6 Ce. Through its 6 Te, Tl shares edges with 4 Na, 2 Tl and 6 Ce, and corners with 6 Ce. Through its 6 Te, Ce1 shares edges with 4 Na, 2 Tl and 6 Ce, and corners with 6 Tl. Through its 6 Te, Ce2 shares edges with 2 Na, 4 Tl and 6 Ce, and corners with 6 Na.", "The magnetic order is undecided, since the states that were compared may fill their orbitals differently.", "The band gap is direct, at the zone-boundary point k = (0, 0.5, 0.5). Both edges of the gap belong to the majority spin. The valence bands are as high at the zone-boundary point k = (0, 0.5, 0), to within 0.01 eV. The calculation leaves out spin–orbit coupling, which may narrow or close its gap. In our tests on 202 insulators with thallium, it took 0.15 eV off the gap in the median, and up to 1.0. Here k is in the reciprocal axes of the conventional cell.", "Its bands and formation energy have no values with spin–orbit coupling, since the further runs for that didn't find the crystal's gap again, even without the coupling. In r²SCAN+rVV10 their gaps are 0.73 eV with it and 0.69 eV without it, on their own k-mesh.", "Beside the open 4f shell of trivalent Ce, the gap in r²SCAN+rVV10 usually opens at the 4f levels, and one of this size was typically a third of HSE06's in our tests."], "on_the_method": {"known_error": "On compounds with a large volume per atom in our tests, it missed measured formation enthalpies by 0.06 eV per atom and volumes by 1.7% on average. Its competing phases and elements may have used any of our builds. Put on one zero, their energies agreed within 0.13 meV per atom in nine of ten, but about one magnetic run in fifty ended in another state."}}, "run_times": {"relaxation_and_ground_state": ["The learned potential PET-MAD, first guess at the structure, which DFT may not use (8 atoms): 15 s on 4 vCPUs (AMD EPYC).", "r²SCAN+rVV10 single point, 5 runs (8 atoms, spin-polarised): from 80 s to 4.6 min (both of those: 48 k-points, light settings) on 4 vCPUs (Intel Xeon), summing to 15 min.", "r²SCAN+rVV10 single point, 8 runs (spin-polarised): from 50 s (16 atoms, 24 k-points, light settings) to 7.5 min (8 atoms, 140 k-points) on 16 vCPUs (Intel Xeon), summing to 30 min.", "r²SCAN+rVV10 single point (32 atoms, 36 k-points, spin-polarised): 39 min on 32 vCPUs (Intel Xeon).", "r²SCAN+rVV10 relaxation, 6 runs (spin-polarised): from 3.7 min (8 atoms, 128 k-points, 2 steps) to 35 min (32 atoms, 32 k-points, 4 steps) on 16 vCPUs (Intel Xeon), summing to 88 min.", "r²SCAN+rVV10 relaxation (32 atoms, 36 k-points, spin-polarised, 4 steps): 75 min on 32 vCPUs (Intel Xeon).", "r²SCAN+rVV10 single point (8 atoms, 48 k-points, light settings): 8 s on 4 vCPUs (Intel Xeon).", "r²SCAN+rVV10 relaxation, with its SCF unconverged (8 atoms, 140 k-points, spin-polarised): 4.4 min on 16 vCPUs (Intel Xeon).", "r²SCAN+rVV10 single point with band energies, 3 runs (8 atoms, spin-polarised): from 2.3 min (48 k-points, bands at 16 k-points) to 6.6 min (128 k-points, bands at 52 k-points) on 16 vCPUs (Intel Xeon), summing to 14 min.", "r²SCAN+rVV10+SOC single point with band energies, 3 runs (8 atoms, 48 k-points, bands at 16 k-points): 13 to 16 min each on 16 vCPUs (Intel Xeon), summing to 43 min.", "Together these used 110 vCPU-hours."]}}